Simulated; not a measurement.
{"material": "Ir(111) on Ta-ended Ta₂AlC(0001) (211 MAX structure)", "family": "metal films on ceramics with which they would react", "design": {"metal": "Ir(111)", "substrate": "Ta2AlC(0001):Ta"}, "interface": "Ir(111) on Ta-ended Ta₂AlC(0001) (211 MAX structure)", "metal_structure": "fcc", "model": "A clean film on a clean face, at 0 K. It is strained to a common cell with at least six of its atoms to a layer, and never to a smaller one or a multiple of that, even where the two lattices match, so it usually meets the face at many different sites. The work of adhesion is the work to part them, or twice the metal's surface energy if that is less. The contact angle follows from it by the Young–Dupré equation.", "method": "r²SCAN+rVV10 with PAW at 450 eV, in the DFT code. The learned potential PET-MAD searched for the face's reconstruction and the film's placing, and DFT relaxed the lowest that it found, with the ceramic's lower half held and the film's outer layers rigid. There is no dipole correction. Each material's crystal and surface energy, and an insulator's band edges, were calculated once beforehand, and aren't among this design's timed runs.", "check_against_measurements": {"summary": "This method failed its check. On 45 pairs that would react, changes in the work of adhesion were 1.3 J/m² from those of liquid drops, mostly read at second hand, where 0.45 was allowed and predicting none gives 0.94. Under half of the large changes had the right sign. The drops' works were divided by 0.78, for temperature. A real drop lies on the products of its reaction, while this film lies on the unreacted crystal. The angle was not scored, and the height and any barrier are unchecked.", "properties": {}}, "warnings": ["This face's ending names its highest atoms, or an ionic crystal's highest cation, which needn't make up its whole outer plane."], "work_of_adhesion_J_per_m2": 5.81, "work_to_part_J_per_m2": 6.53, "work_to_part_before_sides_relax_J_per_m2": 6.9, "work_to_part_by_PET_MAD_J_per_m2": 5.68, "given_back_as_sides_relax_J_per_m2": {"film": 0.28, "ceramic": 0.1}, "contact_angle_degrees": 0, "metal_surface_energy_J_per_m2": 2.91, "ceramic_surface_energy_mean_of_both_faces_J_per_m2": 2.78, "first_layer_above_highest_ceramic_atom_angstrom": 2.27, "first_layer_to_nearest_ceramic_atom": {"Ir–Al": {"least_angstrom": 7.09, "mean_angstrom": 7.14, "film_atoms": 9, "film_atoms_near_the_least": 9, "near_means_within_angstrom": 0.35}, "Ir–Ta": {"least_angstrom": 2.52, "mean_angstrom": 2.6, "film_atoms": 9, "film_atoms_near_the_least": 9, "near_means_within_angstrom": 0.35}, "Ir–C": {"least_angstrom": 3.56, "mean_angstrom": 3.71, "film_atoms": 9, "film_atoms_near_the_least": 9, "near_means_within_angstrom": 0.35}}, "in_the_top_angstrom_of_a_cell_of_the_bare_face": "1 Ta", "area_angstrom2": 57.1, "film_principal_strains": [-0.0018, -0.0018], "angle_as_laid_between_film_shortest_in_plane_bond_and_face_shortest_repeat_degrees": 19.1, "k_mesh": [4, 4, 1], "crystals": ["Ta₂AlC is indexed in P63/mmc, with a = 3.069 Å, c = 13.909 Å, as DFT relaxed it. It started from the Materials Project's entry mp-1025441, which PET-MAD relaxed first."], "structure_relaxed_by_PET_MAD": {"cell_angstrom": [[-6.137, -5.315, 0.0], [1.534, -7.973, 0.0], [0.0, 0.0, 31.739]], "elements": ["Al", "Al", "Al", "Al", "Al", "Al", "Al", "Ta", "Ta", "Ta", "Ta", "Ta", "Ta", "Ta", "C", "C", "C", "C", "C", "C", "C", "Ta", "Ta", "Ta", "Ta", "Ta", "Ta", "Ta", "Al", "Al", "Al", "Al", "Al", "Al", "Al", "Ta", "Ta", "Ta", "Ta", "Ta", "Ta", "Ta", "C", "C", "C", "C", "C", "C", "C", "Ta", "Ta", "Ta", "Ta", "Ta", "Ta", "Ta", "Ir", "Ir", "Ir", "Ir", "Ir", "Ir", "Ir", "Ir", "Ir", "Ir", "Ir", "Ir", "Ir", "Ir", "Ir", "Ir", "Ir", "Ir", "Ir", "Ir", "Ir", "Ir", "Ir", "Ir", "Ir", "Ir", "Ir", "Ir", "Ir", "Ir", "Ir", "Ir", "Ir", "Ir", "Ir", "Ir"], "positions_angstrom": [[-3.071, -8.857, 5.5], [-4.606, -6.2, 5.5], [-1.537, -6.2, 5.5], [-3.071, -3.542, 5.5], [-0.003, -3.542, 5.5], [-0.003, -8.857, 5.5], [-4.606, -11.515, 5.5], [-1.54, -9.741, 7.719], [-3.074, -7.084, 7.719], [-0.006, -7.084, 7.719], [-1.54, -4.426, 7.719], [-4.609, -9.741, 7.719], [-0.006, -1.768, 7.719], [-4.609, -4.426, 7.719], [-3.072, -10.629, 8.976], [-4.606, -7.971, 8.976], [-1.537, -7.971, 8.976], [-3.072, -5.314, 8.976], [-0.003, -5.314, 8.976], [-1.537, -2.656, 8.976], [1.532, -7.971, 8.976], [-3.069, -8.858, 10.237], [-4.603, -6.201, 10.237], [-1.534, -6.201, 10.237], [-3.069, -3.543, 10.237], [0.0, -3.543, 10.237], [0.0, -8.858, 10.237], [-4.603, -11.516, 10.237], [-1.529, -9.75, 12.476], [-3.079, -7.086, 12.473], [-0.013, -7.096, 12.478], [-1.541, -4.438, 12.472], [-4.608, -9.748, 12.473], [-0.007, -1.764, 12.477], [-4.604, -4.429, 12.473], [-3.064, -8.859, 14.705], [-4.604, -6.186, 14.709], [-1.552, -6.211, 14.708], [-3.057, -3.554, 14.707], [-0.007, -3.544, 14.704], [0.001, -8.861, 14.733], [-4.604, -11.524, 14.708], [-3.073, -10.625, 15.943], [-4.606, -7.984, 15.936], [-1.543, -8.004, 16.0], [-3.073, -5.319, 16.004], [0.004, -5.318, 15.941], [-1.504, -2.656, 16.001], [-6.158, -5.296, 16.01], [-1.535, -9.828, 17.246], [-3.089, -7.112, 17.242], [-0.072, -7.044, 17.246], [-1.517, -4.444, 17.241], [-4.609, -9.745, 17.242], [0.079, -1.744, 17.25], [-4.607, -4.4, 17.244], [-5.61, -12.714, 19.674], [-6.164, -10.049, 19.493], [-5.242, -15.356, 19.656], [-3.598, -10.878, 19.494], [-4.179, -8.235, 19.484], [-3.106, -13.62, 19.499], [-7.717, -14.361, 19.656], [-8.176, -11.738, 19.493], [-7.264, -17.078, 19.471], [-6.192, -14.146, 21.877], [-6.67, -11.485, 21.838], [-5.687, -16.842, 21.834], [-4.095, -12.369, 21.838], [-4.648, -9.715, 21.827], [-3.645, -15.057, 21.838], [-8.245, -15.895, 21.834], [-8.773, -13.226, 21.838], [-7.719, -18.575, 21.802], [-6.698, -15.621, 24.025], [-7.209, -12.963, 24.025], [-7.721, -10.306, 24.025], [-4.652, -13.849, 24.025], [-5.164, -11.192, 24.025], [-5.675, -8.534, 24.025], [-2.606, -12.077, 24.025], [-3.118, -9.42, 24.025], [-3.629, -6.762, 24.025], [-5.675, -12.668, 26.239], [-6.186, -10.01, 26.239], [-5.164, -15.325, 26.239], [-3.629, -10.896, 26.239], [-4.141, -8.239, 26.239], [-3.118, -13.554, 26.239], [-7.721, -14.44, 26.239], [-8.232, -11.782, 26.239], [-7.209, -17.097, 26.239]]}, "structure_relaxed_by_DFT": {"cell_angstrom": [[-6.137, -5.315, 0.0], [1.534, -7.973, 0.0], [0.0, 0.0, 31.739]], "elements": ["Al", "Al", "Al", "Al", "Al", "Al", "Al", "Ta", "Ta", "Ta", "Ta", "Ta", "Ta", "Ta", "C", "C", "C", "C", "C", "C", "C", "Ta", "Ta", "Ta", "Ta", "Ta", "Ta", "Ta", "Al", "Al", "Al", "Al", "Al", "Al", "Al", "Ta", "Ta", "Ta", "Ta", "Ta", "Ta", "Ta", "C", "C", "C", "C", "C", "C", "C", "Ta", "Ta", "Ta", "Ta", "Ta", "Ta", "Ta", "Ir", "Ir", "Ir", "Ir", "Ir", "Ir", "Ir", "Ir", "Ir", "Ir", "Ir", "Ir", "Ir", "Ir", "Ir", "Ir", "Ir", "Ir", "Ir", "Ir", "Ir", "Ir", "Ir", "Ir", "Ir", "Ir", "Ir", "Ir", "Ir", "Ir", "Ir", "Ir", "Ir", "Ir", "Ir", "Ir"], "positions_angstrom": [[-3.071, -8.857, 5.5], [-4.606, -6.2, 5.5], [-1.537, -6.2, 5.5], [-3.071, -3.542, 5.5], [-0.003, -3.542, 5.5], [-0.003, -8.857, 5.5], [-4.606, -11.515, 5.5], [-1.54, -9.741, 7.719], [-3.074, -7.084, 7.719], [-0.006, -7.084, 7.719], [-1.54, -4.426, 7.719], [-4.609, -9.741, 7.719], [-0.006, -1.768, 7.719], [-4.609, -4.426, 7.719], [-3.072, -10.629, 8.976], [-4.606, -7.971, 8.976], [-1.537, -7.971, 8.976], [-3.072, -5.314, 8.976], [-0.003, -5.314, 8.976], [-1.537, -2.656, 8.976], [1.532, -7.971, 8.976], [-3.069, -8.858, 10.237], [-4.603, -6.201, 10.237], [-1.534, -6.201, 10.237], [-3.069, -3.543, 10.237], [0.0, -3.543, 10.237], [0.0, -8.858, 10.237], [-4.603, -11.516, 10.237], [-1.526, -9.738, 12.458], [-3.077, -7.084, 12.455], [-0.004, -7.091, 12.458], [-1.532, -4.431, 12.454], [-4.603, -9.74, 12.454], [-0.006, -1.762, 12.458], [-4.6, -4.42, 12.455], [-3.063, -8.856, 14.687], [-4.612, -6.185, 14.686], [-1.55, -6.208, 14.683], [-3.061, -3.546, 14.685], [-0.009, -3.536, 14.687], [-0.004, -8.856, 14.716], [-4.612, -11.521, 14.685], [-3.071, -10.619, 15.914], [-4.612, -7.973, 15.909], [-1.545, -7.993, 15.98], [-3.077, -5.317, 15.974], [-0.001, -5.316, 15.913], [-1.513, -2.648, 15.977], [-6.165, -5.296, 15.985], [-1.539, -9.829, 17.216], [-3.098, -7.106, 17.222], [-0.08, -7.03, 17.213], [-1.521, -4.439, 17.215], [-4.611, -9.738, 17.189], [0.078, -1.738, 17.216], [-4.614, -4.394, 17.213], [-5.613, -12.723, 19.626], [-6.15, -10.065, 19.431], [-5.24, -15.353, 19.612], [-3.595, -10.864, 19.431], [-4.199, -8.245, 19.437], [-3.094, -13.632, 19.431], [-7.715, -14.366, 19.617], [-8.168, -11.734, 19.435], [-7.272, -17.085, 19.423], [-6.191, -14.15, 21.811], [-6.66, -11.489, 21.77], [-5.684, -16.837, 21.77], [-4.104, -12.375, 21.774], [-4.648, -9.72, 21.769], [-3.647, -15.063, 21.766], [-8.249, -15.895, 21.765], [-8.766, -13.235, 21.772], [-7.717, -18.58, 21.745], [-6.696, -15.624, 23.959], [-7.207, -12.966, 23.959], [-7.718, -10.308, 23.959], [-4.65, -13.852, 23.959], [-5.161, -11.194, 23.959], [-5.673, -8.537, 23.959], [-2.604, -12.08, 23.959], [-3.115, -9.423, 23.959], [-3.627, -6.765, 23.959], [-5.673, -12.671, 26.173], [-6.184, -10.013, 26.173], [-5.161, -15.328, 26.173], [-3.627, -10.899, 26.173], [-4.138, -8.241, 26.173], [-3.115, -13.556, 26.173], [-7.718, -14.442, 26.173], [-8.23, -11.785, 26.173], [-7.207, -17.1, 26.173]]}, "work_of_adhesion_is_capped": "The calculated work to part is larger than the metal's own work of cohesion, so the work of adhesion is the latter. The work to part is the interface's, and a margin of under about 0.1 J/m² doesn't settle which would break first.", "notes_on_the_results": {"warnings": ["The ceramic itself would cleave for less than the work of adhesion, at 5.56 J/m².", "By PET-MAD's energies of known phases, these two would react, by 0.51 eV an atom. This is their contact before any new phase has grown."]}, "run_times": ["search of a film's placings with PET-MAD (92 atoms): 35 s on 16 vCPUs (AMD EPYC).", "r²SCAN+rVV10 relaxation of a slab, 5 runs (36 to 92 atoms): 56 to 347 s each on 16 vCPUs (Intel Xeon)."]}